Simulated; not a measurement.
{"formula": "ScMn6Sn6", "space_group": "P6/mmm", "property": "vacancy", "of": {"defect": "Mn vacancy", "charge": 0}, "method": {"name": "r²SCAN supercell, relaxed in a fixed cell", "program": "dft", "known_error": "In 25 pure metals the vacancy's energy was 0.3 eV from the measured one on average and up to 1.1 eV off; no alloy or metallic compound was checked, and of magnetic compounds only two oxides, whose O vacancies were 0.3 and 0.9 eV too high."}, "notes": ["It is in an antiferromagnetic supercell of 52 atoms that repeats every 10.6 Å.", "In the compound the chemical potential of Mn is at most its element's, and wherever it is lower, the vacancy costs less by as much.", "The values leave out spin–orbit coupling.", "The remaining notes are on the crystal's structure and ground state.", "r²SCAN can give a metal moments that are too large, or that the real one lacks, and can choose the wrong order.", "r²SCAN's large moments on Mn made several metals' volumes over 5% too large in our tests."], "caution": "The crystal's structure or ground state is in some doubt; see the notes after the results.", "structure": {"cell": {"a": 5.57, "c": 9.061}, "sites": [["Sc", "1a", 0, 0, 0], ["Mn", "6i", 0.5, 0, 0.2466], ["Sn", "2c", "1/3", "2/3", 0], ["Sn", "2d", "1/3", "2/3", 0.5], ["Sn", "2e", 0, 0, 0.3324]], "relaxed_in": "r²SCAN", "starting_structure": "a calculated one from the Materials Project"}, "values": {"formation_energy_with_its_atom_put_in_its_element_eV": 0.71, "the_same_with_no_atom_moved_eV": 0.8, "element_as": "antiferromagnetic δ-Mn (space group Im-3m, lower in r²SCAN than its usual form)", "change_of_net_moment_muB": 2.8}, "ground_state": {"method": "r²SCAN", "program": "dft", "energy_above_hull_meV_per_atom": 3, "magnetic_order": "antiferromagnetic", "kind_of_order_is_decided_in_this_method": false}, "notes_on_the_results": {"notes": ["A magnetic order or a slight distortion makes its Mn atoms unlike, and this is the cheapest that was calculated.", "Relaxing moves the nearest atoms: 6 Sn by between 0.09 Å inwards and 0.04 Å outwards; 4 Mn by 0.03 Å inwards.", "A learned potential (PET-OMat) gave DFT its first guesses, and found no other low minimum by pushing the atoms around this vacancy. Also relaxed: another Mn, 0.09 eV higher (its largest move is Sn's 0.13 Å).", "The remaining notes are on the crystal's structure and ground state.", "The magnetic order is undecided, since the lowest states are too close to rank with confidence.", "In its magnetic order, a distortion strains the crystal by up to 0.7% and shifts atoms by up to 0.03 Å, which is averaged out in the structure that is given."]}, "run_times": {"this_property": ["The learned potential PET-OMat, relaxations of a supercell with a vacancy (51 atoms, 2 defect positions): 36 s on 16 vCPUs (AMD EPYC).", "r²SCAN relaxation in a fixed cell, 3 runs (3×3×3 k-mesh, spin-polarised): from 3.0 min (52 atoms, 4 steps) to 4.0 min (51 atoms, 5 steps) on 16 vCPUs (AMD EPYC), summing to 10 min.", "r²SCAN single point (26 atoms, 360 k-points, spin-polarised): 7 s on one H100 GPU.", "r²SCAN single point, 3 runs (spin-polarised): from 59 s (26 atoms, 54 k-points) to 5.2 min (51 atoms, 3×3×3 k-mesh) on 4 vCPUs, summing to 11 min.", "r²SCAN single point, 2 runs (51 atoms, 180 k-points, spin-polarised): 11 min each on 16 vCPUs (AMD EPYC).", "Together these used 9.6 vCPU-hours and 7 s of an H100.", "Its runs, timed or not, include those on the perfect crystal, but not any shared ones behind its element's energy."]}}